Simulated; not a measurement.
{"formula": "NiPS", "space_group": "Pca2_1", "property": "relaxed structure and formation energy", "method": {"name": "r²SCAN", "program": "dft", "known_error": "On magnetic metals in our tests, it missed measured formation enthalpies by 0.08 eV per atom and volumes by 2% on average. Its competing phases and elements may have used any of our builds. Put on one zero, their energies agreed within 0.13 meV per atom in nine of ten, but about one magnetic run in fifty ended in another state."}, "notes": ["A learned potential took the relaxation's first steps, and DFT finished it. No distortion of lower symmetry was looked for, except any that an order of spins or orbitals brings, so the crystal may be unstable against one.", "The hull is built from a list of measured and predicted phases of these elements, in the same method. Most of those were relaxed by a learned potential and then loosely by DFT, which in a few left the potential's cell as it was.", "In our tests the cohesive energies of 22 transition metals missed by 0.4 eV per atom on average, and a compound carries its elements' errors in proportion.", "The states at the Fermi level are averaged over about 0.1 eV.", "r²SCAN can give a metal moments that are too large, or that the real one lacks, and can choose the wrong order."], "caution": "Some of these results are doubtful; see the notes after them.", "values": {"formation_energy_eV_per_atom": -0.427, "energy_above_hull_meV_per_atom": 28, "cohesive_energy_eV_per_atom": 4.09, "band_gap_eV": 0.0, "states_at_fermi_level_per_eV_per_atom": 0.32, "unenhanced_sommerfeld_coefficient_mJ_per_K2_per_mol_of_atoms": 0.76, "density_g_per_cm3": 4.73, "volume_Å3_per_atom": 14.24, "magnetic_order": "antiferromagnetic", "kind_of_order_is_decided_in_this_method": false, "net_moment_μB_per_formula_unit": 0.0, "dimensions_of_bonding": 3, "is_polar": true, "nearest_neighbours_Å": {"P–S": 2.13, "Ni–P": 2.29}, "neighbours": {"Ni": "3 P (1 at 2.29, 1 at 2.30 and 1 at 2.31 Å) and 3 S (1 at 2.35, 1 at 2.36 and 1 at 2.38 Å) [NiP₃S₃ octahedron, angles 85 to 95°]", "P": "1 S at 2.13 Å and 3 Ni (1 at 2.29, 1 at 2.30 and 1 at 2.31 Å)", "S": "1 P at 2.13 Å and 3 Ni (1 at 2.35, 1 at 2.36 and 1 at 2.38 Å)"}, "shortest_distances_of_other_pairs_Å": {"Ni–Ni": 3.87}, "lowest_mixture_of_other_formulas": [{"formula": "NiPS3", "space_group": "C2/m", "share_of_atoms": 0.556, "formation_energy_eV_per_atom": -0.42, "structure_is_from": "the Materials Project"}, {"formula": "Ni5P4", "space_group": "P6_3mc", "share_of_atoms": 0.333, "formation_energy_eV_per_atom": -0.504, "structure_is_from": "the Materials Project"}, {"formula": "NiP2", "space_group": "Pnnm", "share_of_atoms": 0.111, "formation_energy_eV_per_atom": -0.436, "structure_is_by_analogy": true}], "energy_above_that_mixture_meV_per_atom": 22}, "measured": ["Measured on NiPS (P213): volume 14.16 Å³/atom (diffraction)."], "structure": {"cell": {"a": 5.547, "b": 5.594, "c": 5.508}, "sites": [["Ni", "4a", 0.0037, 0.2429, 0], ["P", "4a", 0.1115, 0.1337, 0.3868], ["S", "4a", 0.1086, 0.6416, 0.1065]], "relaxed_in": "r²SCAN", "before_relaxation": {"source": "a calculated one from the Alexandria database", "space_group": "Pca2_1", "cell": {"a": 5.538, "b": 5.585, "c": 5.527}, "sites": [["Ni", "4a", 0.0034, 0.2436, 0], ["P", "4a", 0.1132, 0.1332, 0.3847], ["S", "4a", 0.1097, 0.6412, 0.1079]]}}, "notes_on_the_results": {"notes": ["Through its 3 S, Ni shares corners with 6 Ni (Ni–S–Ni 114 to 115°). That count leaves out P.", "The formation energy is relative to ferromagnetic fcc Ni, black P (measured enthalpies usually start from red P or else from white P, which lies higher) and orthorhombic S₈.", "The crystal lies 28 meV per atom above another structure of this formula, one built by analogy with a form of PdPS, in space group Pbcn. That structure has a formation energy of −0.455 eV per atom and 16.1 Å³ per atom, and is listed with 24 atoms in its primitive cell. On its own mesh of k-points, that structure's gap is 0.9 eV in r²SCAN (a full calculation, which looks between those k-points, may find it up to 1 eV narrower, or closed).", "The NiP₂ in the mixture lies 20 meV per atom below a measured form, which is in space group C2/c (COD 1526196).", "Another structure of this formula, a measured one (COD 9012257) in space group P2_13, lies 4 meV per atom above the crystal, which counts as a tie, and has nearly the same volume.", "The relaxed crystal is itself among the listed phases, one from Alexandria.", "The magnetic order is undecided, since the lowest states are too close to rank with confidence."]}, "run_times": {"relaxation_and_ground_state": ["The learned potential PET-OMat, first guess at the structure, which DFT may not use (12 atoms): 9 s on 4 vCPUs (Intel Xeon).", "r²SCAN single point, 7 runs (12 atoms): from 15 s (54 k-points, spin-polarised) to 34 s (240 k-points, spin-polarised, light settings) on 4 vCPUs (AMD EPYC), summing to 3.0 min.", "r²SCAN single point, 20 runs: from 10 s (12 atoms, 250 k-points, spin-polarised, light settings) to 47 s (12 atoms, 588 k-points, spin-polarised) on 16 vCPUs, summing to 7.6 min.", "r²SCAN relaxation, 6 runs: from 11 s (12 atoms, 250 k-points, 5 steps) to 64 s (12 atoms, 588 k-points, spin-polarised, 4 steps) on 16 vCPUs (AMD EPYC), summing to 4.1 min.", "r²SCAN single point (12 atoms, 200 k-points, spin-polarised, light settings): 1.8 min on 16 vCPUs (AMD EPYC).", "r²SCAN single point with band energies (24 atoms, 294 k-points, bands at 137 k-points, spin-polarised): 80 s on 16 vCPUs (AMD EPYC).", "Together these used 4.2 vCPU-hours."]}}